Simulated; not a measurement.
{"formula": "In3GaBi", "space_group": "P2_1/m", "property": "orbital make-up of the electronic states", "method": {"name": "r²SCAN+rVV10, with Löwdin's projections of the states", "program": "our DFT code", "known_error": "In our tests on 61 crystals, our DFT code and VASP agreed within 0.05 eV on a centre and 1 point on a share nine times in ten, but another choice of orbitals often changes a share by 10 to 60% of itself, and typically moves a centre by 0.1 eV, or by 0.3 for an early metal's d and 0.7 for a metal's p."}, "notes": ["Our DFT code projects the states on free atoms' orbitals, made orthogonal by Löwdin's method, and our own script averages over energy, so counts and shares are approximate.", "A shell's centre is the mean energy of the middle 80% of its filled states, over all its element's atoms, and its marks are the means around their 10% and 90% points. Its count includes its share of the bonds, so a formally empty shell has one too.", "Energies are from the Fermi level, and states are counted down to −17 eV. A shell may have gaps between its marks, so its centre is a mean and needn't be a level. Weight in a distant band can pull a mark far out, and the centre too.", "Densities of states are of both spins, and are converged to about 5%, except beside narrow peaks and in dips. Those at the Fermi level are averaged over about 0.1 eV, so beside a steep edge they take in its tail.", "The rest of the states lies in shells that aren't named, such as most elements' outer s, or in no orbital, as between the atoms.", "These states are calculated without spin–orbit coupling, which would split Bi 6p and In 5p."], "caution": "The crystal's structure or ground state is in some doubt; see the notes after the results.", "values": {"filled_shells": {"In 5s": {"electrons_per_atom": 1.3, "centre_eV": -4.71, "lower_mark_eV": -8.2, "upper_mark_eV": -1.1}, "In 5p": {"electrons_per_atom": 1.7, "centre_eV": null, "lower_mark_eV": null, "upper_mark_eV": -0.6}, "Ga 4s": {"electrons_per_atom": 1.2, "centre_eV": -5.78, "lower_mark_eV": -9.5, "upper_mark_eV": -1.3}, "Ga 4p": {"electrons_per_atom": 2.0, "centre_eV": -3.93, "lower_mark_eV": null, "upper_mark_eV": -0.7}, "Bi 6s": {"electrons_per_atom": 1.8, "centre_eV": -10.63, "lower_mark_eV": -11.9, "upper_mark_eV": -4.3}, "Bi 6p": {"electrons_per_atom": 3.1, "centre_eV": -2.79, "lower_mark_eV": -6.3, "upper_mark_eV": -0.7}}, "states_at_the_fermi_level_per_eV_per_atom": 0.34, "mean_states_per_eV_per_atom_in_ranges_from_the_fermi_level": {"−1.5 to 0 eV": 0.45, "−0.3 to 0 eV": 0.35, "0 to 0.3 eV": 0.36, "0 to 1.5 eV": 0.45}, "shares_at_the_fermi_level_percent": {"In 5p": 38, "In 5s": 19, "Bi 6p": 19, "Ga 4p": 14, "Ga 4s": 4, "Bi 6s": 2, "the rest": 2}, "states_at_the_fermi_level_per_eV_per_atom_of_its_element": {"In 5s": 0.11, "In 5p": 0.22, "Ga 4s": 0.072, "Ga 4p": 0.24, "Bi 6s": 0.042, "Bi 6p": 0.33}}, "structure": {"cell": {"a": 7.502, "b": 4.381, "c": 8.404, "beta": 106.06}, "sites": [["In", "2e", 0.097, 0.25, 0.4316], ["In", "2e", 0.3081, 0.25, 0.9489], ["In", "2e", 0.7075, 0.25, 0.7278], ["Ga", "2e", 0.965, 0.25, 0.0782], ["Bi", "2e", 0.6154, 0.25, 0.293]], "relaxed_in": "r²SCAN+rVV10", "starting_structure": "a calculated one from the Alexandria database"}, "ground_state": {"method": "r²SCAN+rVV10", "program": "our DFT code", "energy_above_hull_meV_per_atom": 58, "magnetic_order": "none"}, "notes_on_the_results": {"notes": ["Part of In 5p lies far down, among the s bands, which pull its lower mark down to −9.9 eV, and can pull its centre too, which comes out at −3.62 eV, so neither is given as a value.", "Part of Ga 4p lies far down, among the s bands, which pull its lower mark down to −8.2 eV, so that isn't given as a value.", "Within 1.5 eV of the Fermi level the density of states, per eV and atom and averaged over about 0.1 eV, is highest (0.54) at −1.05 eV. Within 1.5 eV of the Fermi level it is lowest (0.34) at −0.05 eV.", "The remaining notes are on the crystal's structure and ground state.", "Started from a learned potential's guess instead, DFT relaxes the crystal into another form, with space group P2_1/m and 27.51 Å³ per atom, which is 14 meV per atom lower, and which the energy above the hull doesn't count."]}, "run_times": {"this_property": ["Our DFT code, r²SCAN+rVV10 single point with density of states (10 atoms, 200 k-points, 1,080-point k-mesh for the density of states): 37 s on 16 vCPUs (AMD EPYC)."]}}